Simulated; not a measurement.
{"formula": "YOs2", "space_group": "P6_3/mmc", "property": "relaxed structure and ground state", "method": {"name": "r²SCAN+rVV10", "program": "dft", "spin_orbit_shift_from": {"band gap": "r²SCAN+rVV10+SOC", "formation energy": "r²SCAN+rVV10+SOC"}, "in_general": "The crystal is relaxed with density functional theory in a plane-wave PAW code, using r²SCAN+rVV10, with spin. That is r²SCAN, a meta-GGA functional, with the nonlocal rVV10 term for dispersion forces. DFT starts from a learned potential's guess (PET-MAD or PET-OMat) where that lies near the starting structure, and from the starting structure too where the guess goes far. A few collinear magnetic orders are tried wherever a moment survives, and the relaxation keeps the starting symmetry unless such an order lowers it. All this is at 0 K, for perfectly ordered crystals, without zero-point energy, spin–orbit coupling or a Hubbard U."}, "structure": {"cell": {"a": 5.257, "c": 8.883}, "sites": [["Y", "4f", "1/3", "2/3", 0.0655], ["Os", "2a", 0, 0, 0], ["Os", "6h", 0.829, 0.658, 0.25]], "relaxed_in": "r²SCAN+rVV10", "starting_structure": "a calculated one from the Materials Project", "before_relaxation": {"space_group": "P6_3/mmc", "cell": {"a": 5.278, "c": 8.931}, "sites": [["Y", "4f", "1/3", "2/3", 0.0657], ["Os", "2a", 0, 0, 0], ["Os", "6h", 0.8288, 0.6576, 0.25]]}}, "values": {"volume_Å3_per_atom": 17.72, "density_g_per_cm3": 14.66, "formation_energy_eV_per_atom": -0.308, "cohesive_energy_eV_per_atom": 7.49, "band_gap_eV": 0.0, "formation_energy_with_spin_orbit_eV_per_atom": -0.336, "band_gap_with_spin_orbit_eV": 0.0, "magnetic_order": "none"}, "notes_on_the_results": {"notes": ["Relaxed YOs₂: space group P6_3/mmc, 12 atoms in the primitive cell, 17.72 Å³ per atom, 14.66 g/cm³", "Neighbours: Y has 12 Os (3 at 3.09, 6 at 3.10 and 3 at 3.17 Å) and 4 Y (3 at 3.25 and 1 at 3.28 Å). Os1 has 6 Os at 2.71 Å and 6 Y at 3.09 Å [icosahedron]. Os2 has 6 Os (2 at 2.56, 2 at 2.70 and 2 at 2.71 Å) and 6 Y (4 at 3.10 and 2 at 3.17 Å) [icosahedron].", "Formation energy: −0.308 eV per atom, from hcp Y (space group P6_3/mmc, ferromagnetic in r²SCAN+rVV10, unlike the real metal; the moments lower it by about 40 meV per atom) and hcp Os (space group P6_3/mmc).", "Cohesive energy: 7.49 eV per atom, from free atoms. The elements' own are Y 4.34, Os 8.60. The calculated values leave out spin–orbit coupling, which lowers the cohesive energy of this crystal by 0.21 eV per atom, to 7.28. That estimate combines the change in its formation energy with those in the elements' own cohesive energies.", "Magnetism: no moments. No lower state came from starting with parallel or opposed spins. The first, coarse run had moments, which died in the relaxation.", "Band gap (r²SCAN+rVV10): none, so it is a metal. The density of states at the Fermi level, averaged over about 0.1 eV, is 1.00 per eV per atom.", "In r²SCAN+rVV10 it is a metal with spin–orbit coupling and without it. The coupling lowers the density of states at the Fermi level by 0.03 per eV per atom, to 0.97.", "In r²SCAN+rVV10 the coupling lowers the formation energy by 0.028 eV per atom, to −0.336."]}, "run_times": {"this_calculation": ["r²SCAN+rVV10 single point, 10 runs (12 atoms): from 9 s to 31 s (both of those: 196 k-points, spin-polarised, light settings) on 4 vCPUs, summing to 3.0 min.", "r²SCAN+rVV10 single point, 9 runs: from 6 s (12 atoms, 600 k-points) to 34 s (24 atoms, 96 k-points, spin-polarised, light settings) on 16 vCPUs, summing to 3.0 min.", "r²SCAN+rVV10 relaxation, 2 runs (12 atoms, 245 k-points, spin-polarised, 6 steps): 19 to 34 s each on 16 vCPUs.", "r²SCAN+rVV10 single point with band energies (12 atoms, 320 k-points, bands at 125 k-points): 22 s on 16 vCPUs (Intel Xeon).", "r²SCAN+rVV10 single point with density of states (12 atoms, 144 k-points, 1,152-point k-mesh for the density of states): 11 s on 16 vCPUs (AMD EPYC).", "r²SCAN+rVV10+SOC single point with density of states (12 atoms, 144 k-points, 1,152-point k-mesh for the density of states): 63 s on 16 vCPUs (Intel Xeon).", "Together these used 99 vCPU-minutes."]}}